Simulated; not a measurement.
{"material": "amorphous Sn₄₀In₃₃Ge₂₇ oxide", "family": "amorphous oxide semiconductors", "design": {"base": "Sn", "second": "In", "second_percent": 33, "third": "Ge", "third_percent": 27, "fourth": null, "fourth_percent": 0}, "nominal_atomic_percent": {"Ge": 9.52, "In": 11.64, "O": 64.73, "Sn": 14.11}, "method": "The learned potential PET-MAD-S 1.6 cooled 6 melts of about 101 atoms (starting temperature 3400 to 3900 K) at 74 to 86 K/ps, with its pressure corrected to DFT's, to 45% of their starting temperature, and then to 300 K in a few ps. r²SCAN+rVV10 then relaxed each glass's atoms and volume at 0 K. Springs kept the hot anions from pairing. So fast a quench leaves more disorder than a real glass has, and the composition may really crystallise or unmix. VASP then calculated the cells in r²SCAN+rVV10 at one k-point, without spin. A cell counts as relaxed if no force is over 0.15 eV/Å. A learned potential proposes how the ions follow a strain or a field, and directions in which it slides are pinned. That can leave one cell's modulus a fifth too high. The moduli are Voigt's averages, an upper bound. Neighbours are counted within 1.32 times the cation's usual distance to its three nearest anions, and their means are over the cations. The mean bond length averages each kind of bond's median. The formation energy is from the elements' crystals and molecules, whose runs had their own cutoff and k-meshes, with no correction. The electrons' responses are plain r²SCAN's. ε∞ is from our DFT code, by perturbation theory on a 3×3×3 mesh, with the cells as VASP had relaxed them. The ions' part of κ is VASP's, with Born charges from a finite field at one k-point. The spectrum is VASP's, of independent electrons on a 3×3×3 mesh, with the empty bands raised by HSE06's shift. Tauc's line is fitted where α is 30,000 to 200,000 per cm, and no gap is given where it ends well below the cells' lowest transitions. The index is at 633 nm, from our DFT code's ε∞, with that spectrum's dispersion.", "check_against_measurements": {"summary": "Against measurements on dense films and bulk glasses of oxides and oxynitrides, this method's mean error, and its root-mean-square error in a change, were: density 1% low and 5% (45 cases); Young's modulus 18% low and 21% (29 cases); index 1% high and 3% (34 cases); dielectric constant κ 3% low and 37% (76 cases); Tauc gap 13% low and 23% (31 cases, and 1 with no value). Over amorphous materials of all sorts, they were 1% high and 2% for 50 bond lengths, and 1% high and 13% for 53 coordination numbers. No formation energy or thermal conductivity was compared. Those cases had ε∞ from VASP's finite field at one k-point, so the index and κ with our DFT code's ε∞ haven't been compared with measurements.", "properties": {"density": {"bar": "met", "least_change_taken_as_resolved": "12%"}, "Young's modulus": {"bar": "missed, with an error in a change of 21% (23% among films), against a bar of 11% and 64% for predicting no change", "least_change_taken_as_resolved": "26%"}, "refractive index": {"bar": "missed, with an error in a change of 4.1% among films, against a bar of 3.5% and 19% for predicting no change", "least_change_taken_as_resolved": "7%"}, "dielectric constant κ": {"bar": "missed, with an error in a change of 37% (45% among films), against a bar of 15% and 90% for predicting no change", "least_change_taken_as_resolved": "57%"}, "mean bond length": {"bar": "missed, with an error in a change of 2.7% among films, against a bar of 2% and 22% for predicting no change", "least_change_taken_as_resolved": "4%"}, "mean coordination number": {"bar": "missed, with an error in a change of 13% (15% among films), against a bar of 10% and 69% for predicting no change", "least_change_taken_as_resolved": "17%"}}}, "density_g_per_cm3": {"mean": 6.263, "standard_error": 0.062, "cells": 6}, "youngs_modulus_gpa": {"mean": 113.196, "standard_error": 3.295, "cells": 6}, "refractive_index": {"mean": 2.097, "standard_error": 0.003, "cells": 4}, "static_dielectric_constant": {"mean": 16.099, "standard_error": 0.189, "cells": 4}, "mean_coordination": {"mean": 5.526, "standard_error": 0.056, "cells": 6}, "mean_bond_length_angstrom": {"mean": 2.04, "standard_error": 0.005, "cells": 6}, "formation_energy_ev_per_atom": {"mean": -1.763, "standard_error": 0.003, "cells": 6}, "reuss_lower_bound_on_youngs_modulus_gpa": 102.743, "neighbours": {"Ge": {"O": {"number": 4.621, "median_distance_angstrom": 1.8}}, "In": {"O": {"number": 5.9, "median_distance_angstrom": 2.169}}, "O": {"Ge": {"number": 0.685, "median_distance_angstrom": 1.8}, "In": {"number": 1.056, "median_distance_angstrom": 2.169}, "Sn": {"number": 1.269, "median_distance_angstrom": 2.062}}, "Sn": {"O": {"number": 5.835, "median_distance_angstrom": 2.062}}}, "notes_on_the_results": {"remarks": ["HSE06's highest filled and lowest empty levels at Γ, which may be a defect's, lie 2.52, 2.56, 2.41, 2.40 eV apart in the cells. It puts the six levels on each side of the gap 1.14 eV further apart, on average, than r²SCAN does.", "No Tauc gap is given, since the fitted line ends below the cells' lowest transitions.", "The cells' own indices are 2.095, 2.105, 2.089, 2.100, and those cells' mean density is 6.356 g/cm³."]}, "run_times": ["r²SCAN response to a field in our DFT code, 4 runs (99 to 102 atoms): 25 to 33 s each on one H100."]}